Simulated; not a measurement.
{"material": "ZrO2 with Sc on 3.12% of the cation sites and H on 1.56% of the anion sites, stress-free", "wanted": "its permittivity, stiffness and piezoelectric constants", "series": ["ZrO2 with 1 Sc on cation sites and 1 X on anion sites, in a cell of 32 formula units, stress-free: the element X changes", "Fluorite oxides with 1 Sc on cation sites and 1 H on anion sites, in a cell of 32 formula units, stress-free: the host changes", "ZrO2 with 1 X on cation sites and 1 H on anion sites, in a cell of 32 formula units, stress-free: the element X changes", "ZrO2 with n Sc on cation sites and n H on anion sites, in a cell of 32 formula units, stress-free: the number n changes"], "method": "Plane-wave PAW DFT in our DFT code, at 0 K, in a neutral periodic cell of 32 formula units, Zr31ScO63H, with a smooth cutoff centred at 570 eV (510 in HSE06). Structures were searched with the learned potential PET-MAD, and relaxed on the forces of r²SCAN+rVV10. The cations are in one fixed quasi-random arrangement. Vacancies and guest anions are on the lowest sites that a search of each stress-free phase found. The search for the tetragonal phase leans against forms in which Hf and Zr lose their eighth bond, so such a form can lie lower. The cell's edges are relaxed and its angles held, but for the monoclinic one. Values in r²SCAN, PBEsol, LDA and HSE06 are each relaxed again in that functional, on its own lattice. Gaps are between the last filled and the first empty level on four k-points that include Γ, after a search for lower electronic states. Optical permittivities and Born charges are by perturbation theory, on k-points that our DFT code refines. The ions' harmonic response, the stiffness and the Berry phases are by finite differences on the k-point (¼, ¼, ¼), and in HSE06 on those four points.", "definitions": "Permittivities are relative and at fixed strain, stiffnesses are at fixed field, and piezoelectric constants are the proper ones. All are those of one domain, with no part from moving walls, hopping defects or a change of phase. Axes 1, 2 and 3 are x, y and z, which lie along or near each cell's a, b and c. In the polar phase a is the long axis, and c points along the polarisation as counted from the fluorite structure. The tetragonal phase has a cell like the fluorite's, and its fourfold axis is that of its largest shift, which is usually a. d33f is along c, with the plane across it clamped. A mean is a third of the trace. The effective polar frequency is that at which one vibration with all the Born charges' strength would give the ions' part of the permittivity. The shifts are means along axis 3, for a field or a strain along it, and linearity is tested only there. Coordinations are Hoppe's effective ones.", "known_errors": ["Mean errors of r²SCAN+rVV10 against measurements at room temperature, with marks that were set beforehand: monoclinic and polar fluorites' static permittivity, 17% on 4 values (mark 25%); bulk yttria-stabilised zirconia's static permittivity, 21% on 4 values (mark 20%) and 44% on 1 change with doping, which misses; doped tetragonal and cubic films' static permittivity, 41% on 6 values (mark 25%), which misses; yttria-stabilised zirconia's optical permittivity, 9% on 1 value (mark 10%).", "For HfO2 and its alloys alone, the sizes were off by these amounts: static permittivity −31 to +145% (8 values).", "For ZrO2 and its alloys alone, the sizes were off by these amounts: static permittivity −11 to +27% (6 values); optical permittivity +9% (1 value).", "Laboratories differ by up to about half on these permittivities. Stiffnesses, piezoelectric constants, strained films and uncompensated vacancies weren't checked against measurements.", "Against denser k-meshes, in one or two doped cells, the semilocal permittivities, stiffnesses and e33 moved by 0.2% at most, and the shears' e by under 2%, but the one k-point splits tetragonal HfO2's two equal principal values by up to 6%.", "In 16 polar cells VASP, along our DFT code's patterns of shifts, differed on average by 2.9% in the ions' part of ε33, 3.7% in e33 and 0.6% in C33.", "In 3 doped hafnias, the standard deviation between two or three quasi-random arrangements was 0 to 2% in the monoclinic phase's mean static permittivity, 1 to 5% in the polar one's, 18 to 39% in the tetragonal one's and 7 to 43% in e33.", "In 5 doped zirconias, the standard deviation between two or three quasi-random arrangements was 0 to 1% in the monoclinic phase's mean static permittivity, 1 to 10% in the polar one's, 2 to 7% in the tetragonal one's and 3 to 32% in e33."], "phases": {"polar orthorhombic (Pca2₁)": {"mean_static_permittivity": {"r²SCAN+rVV10": 24.7, "r²SCAN": 25.5, "PBEsol": 26.0, "LDA": 24.2, "HSE06": 24.4}, "static_permittivity_11_22_33": {"r²SCAN+rVV10": [21.1, 26.3, 26.7], "r²SCAN": [21.6, 27.3, 27.5], "PBEsol": [22.3, 28.2, 27.4], "LDA": [21.0, 26.2, 25.6], "HSE06": [20.7, 26.1, 26.4]}, "mean_optical_permittivity": {"r²SCAN+rVV10": 5.06, "r²SCAN": 5.04, "PBEsol": 5.52, "LDA": 5.5, "HSE06": 4.68}, "e33_C_per_m2": {"r²SCAN+rVV10": -1.56, "r²SCAN": -1.38, "PBEsol": -1.47, "LDA": -1.69, "HSE06": -1.31}, "e31_C_per_m2": {"r²SCAN+rVV10": -1.59, "r²SCAN": -1.84, "PBEsol": -1.48, "LDA": -1.13, "HSE06": -1.91}, "e32_C_per_m2": {"r²SCAN+rVV10": -1.84, "r²SCAN": -1.83, "PBEsol": -1.74, "LDA": -1.66, "HSE06": -1.73}, "e15_C_per_m2": {"r²SCAN+rVV10": -0.25, "r²SCAN": -0.3, "PBEsol": -0.25, "LDA": -0.18, "HSE06": -0.32}, "e24_C_per_m2": {"r²SCAN+rVV10": 0.69, "r²SCAN": 0.69, "PBEsol": 0.73, "LDA": 0.73, "HSE06": 0.6}, "d33_pm_per_V": {"r²SCAN+rVV10": -2.4, "r²SCAN": -1.7, "PBEsol": -2.3, "LDA": -3.3, "HSE06": -1.5}, "d31_pm_per_V": {"r²SCAN+rVV10": -2.3, "r²SCAN": -3.6, "PBEsol": -2.2, "LDA": -0.6, "HSE06": -4.1}, "d32_pm_per_V": {"r²SCAN+rVV10": -3.1, "r²SCAN": -3.0, "PBEsol": -3.1, "LDA": -2.9, "HSE06": -2.5}, "d15_pm_per_V": {"r²SCAN+rVV10": -2.8, "r²SCAN": -3.6, "PBEsol": -3.0, "LDA": -2.0, "HSE06": -3.9}, "d24_pm_per_V": {"r²SCAN+rVV10": 8.0, "r²SCAN": 8.2, "PBEsol": 9.2, "LDA": 8.7, "HSE06": 6.9}, "d33f_pm_per_V": {"r²SCAN+rVV10": -4.17, "r²SCAN": -3.65, "PBEsol": -4.06, "LDA": -4.53, "HSE06": -3.32}, "C11_C22_C33_GPa": {"r²SCAN+rVV10": [374, 383, 374], "r²SCAN": [353, 382, 379], "PBEsol": [363, 370, 362], "LDA": [399, 388, 373], "HSE06": [352, 398, 395]}, "C23_C13_C12_GPa": {"r²SCAN+rVV10": [125, 110, 145], "r²SCAN": [125, 102, 135], "PBEsol": [125, 111, 144], "LDA": [132, 128, 164], "HSE06": [129, 100, 134]}, "C44_C55_C66_GPa": {"r²SCAN+rVV10": [86, 89, 123], "r²SCAN": [84, 83, 118], "PBEsol": [80, 83, 118], "LDA": [85, 92, 127], "HSE06": [87, 82, 119]}, "Hill_bulk_and_shear_moduli_GPa": {"r²SCAN+rVV10": [210, 108], "r²SCAN": [204, 105], "PBEsol": [206, 102], "LDA": [223, 108], "HSE06": [207, 107]}, "gap_eV": {"r²SCAN+rVV10": 4.37, "r²SCAN": 4.37, "PBEsol": 3.84, "LDA": 3.85, "HSE06": 5.49}, "lattice_constants_A": {"r²SCAN+rVV10": [5.265, 5.059, 5.084], "r²SCAN": [5.28, 5.07, 5.098], "PBEsol": [5.251, 5.049, 5.072], "LDA": [5.207, 5.014, 5.032], "HSE06": [5.262, 5.055, 5.084]}, "what_explains_them_in_r²SCAN+rVV10": {"volume_per_cation_site_A3": 33.85, "density_g_per_cm3": 5.951, "by_element": {"Sc": {"coordination": 6.9, "bond_A": 2.154, "bader_charge_e": 2.11, "mean_born_charge_e": 3.93, "shift_against_O_pm_per_MV_per_cm": 0.94, "shift_against_O_pm_per_percent_of_strain": -1.51}, "Zr": {"coordination": 6.8, "bond_A": 2.145, "bader_charge_e": 2.69, "mean_born_charge_e": 5.36, "shift_against_O_pm_per_MV_per_cm": 0.88, "shift_against_O_pm_per_percent_of_strain": -1.13}, "O": {"coordination": 3.4, "bond_A": 2.144, "bader_charge_e": -1.35, "mean_born_charge_e": -2.69}, "H": {"coordination": 3.0, "bond_A": 2.193, "bader_charge_e": -0.65, "mean_born_charge_e": -0.99, "shift_against_O_pm_per_MV_per_cm": -0.7, "shift_against_O_pm_per_percent_of_strain": 0.66}}, "largest_shear_stress_that_the_held_shape_leaves_GPa": 0.2, "anions'_mean_polar_shift_A": 0.286, "vacancies'_and_guest_anions'_sites": [{"what": "H", "bonded_sites": ["Sc", "Zr", "Zr"], "nearest_dopant_A": 2.0}], "effective_polar_frequency_per_cm": 312, "ions'_part_of_the_permittivity_33": {"linear": 21.7, "between fields of ±1 MV/cm": 21.7}, "with_the_ions_clamped": {"e33_C_per_m2": 0.65, "C33_GPa": 419}, "ions'_part_of_e33_C_per_m2": {"linear": -2.2, "between strains of ±0.5%": -2.21}}}, "tetragonal (P4₂/nmc)": {"mean_static_permittivity": {"r²SCAN+rVV10": 47.2, "r²SCAN": 54.9, "PBEsol": 50.0, "LDA": 39.3, "HSE06": 50.9}, "static_permittivity's_principal_values": {"r²SCAN+rVV10": [18.5, 60.6, 62.4], "r²SCAN": [18.3, 72.3, 74.0], "PBEsol": [19.9, 63.4, 66.7], "LDA": [20.5, 47.6, 49.8], "HSE06": [18.6, 66.6, 67.5]}, "mean_optical_permittivity": {"r²SCAN+rVV10": 5.11, "r²SCAN": 5.08, "PBEsol": 5.59, "LDA": 5.61, "HSE06": 4.74}, "Hill_bulk_and_shear_moduli_GPa": {"r²SCAN+rVV10": [192, 77]}, "gap_eV": {"r²SCAN+rVV10": 4.39, "r²SCAN": 4.41, "PBEsol": 3.75, "LDA": 3.65, "HSE06": 5.4}, "lattice_constants_A": {"r²SCAN+rVV10": [5.194, 5.079, 5.079], "r²SCAN": [5.219, 5.09, 5.09], "PBEsol": [5.17, 5.066, 5.066], "LDA": [5.103, 5.028, 5.028], "HSE06": [5.194, 5.072, 5.072]}, "share_of_Hf_and_Zr_with_eight_bonds_of_those_that_vacancies_allow": {"r²SCAN+rVV10": 1.0, "r²SCAN": 1.0, "PBEsol": 1.0, "LDA": 1.0, "HSE06": 1.0}, "what_explains_them_in_r²SCAN+rVV10": {"volume_per_cation_site_A3": 33.49, "density_g_per_cm3": 6.015, "by_element": {"Sc": {"coordination": 6.7, "bond_A": 2.155, "bader_charge_e": 2.11, "mean_born_charge_e": 3.98, "shift_against_O_pm_per_MV_per_cm": 2.5}, "Zr": {"coordination": 6.7, "bond_A": 2.155, "bader_charge_e": 2.69, "mean_born_charge_e": 5.44, "shift_against_O_pm_per_MV_per_cm": 2.21}, "O": {"coordination": 3.4, "bond_A": 2.155, "bader_charge_e": -1.35, "mean_born_charge_e": -2.72}, "H": {"coordination": 2.8, "bond_A": 2.16, "bader_charge_e": -0.64, "mean_born_charge_e": -0.99, "shift_against_O_pm_per_MV_per_cm": -1.51}}, "largest_shear_stress_that_the_held_shape_leaves_GPa": 0.2, "anions'_mean_tetragonal_shift_along_a_b_c_A": [0.26, 0.0, 0.0], "vacancies'_and_guest_anions'_sites": [{"what": "H", "bonded_sites": ["Sc", "Zr", "Zr", "Zr"], "nearest_dopant_A": 2.1}], "effective_polar_frequency_per_cm": 215, "ions'_part_of_the_permittivity_33": {"linear": 56.2, "between fields of ±1 MV/cm": 56.1}}}, "monoclinic (P2₁/c)": {"mean_static_permittivity": {"r²SCAN+rVV10": 19.4, "r²SCAN": 19.8, "PBEsol": 20.3, "LDA": 19.2, "HSE06": 19.0}, "static_permittivity's_principal_values": {"r²SCAN+rVV10": [16.0, 20.4, 21.9], "r²SCAN": [16.5, 20.7, 22.2], "PBEsol": [16.8, 21.2, 22.9], "LDA": [15.8, 20.0, 21.7], "HSE06": [16.1, 19.6, 21.1]}, "mean_optical_permittivity": {"r²SCAN+rVV10": 4.88, "r²SCAN": 4.84, "PBEsol": 5.3, "LDA": 5.29, "HSE06": 4.51}, "Hill_bulk_and_shear_moduli_GPa": {"r²SCAN+rVV10": [177, 92]}, "gap_eV": {"r²SCAN+rVV10": 4.18, "r²SCAN": 4.19, "PBEsol": 3.63, "LDA": 3.64, "HSE06": 5.34}, "lattice_constants_A": {"r²SCAN+rVV10": [5.298, 5.133, 5.22], "r²SCAN": [5.333, 5.156, 5.215], "PBEsol": [5.296, 5.13, 5.203], "LDA": [5.243, 5.088, 5.173], "HSE06": [5.32, 5.15, 5.191]}, "what_explains_them_in_r²SCAN+rVV10": {"angles_deg": [90.0, 90.0, 99.3], "volume_per_cation_site_A3": 35.02, "density_g_per_cm3": 5.752, "by_element": {"Sc": {"coordination": 6.8, "bond_A": 2.151, "bader_charge_e": 2.11, "mean_born_charge_e": 3.93, "shift_against_O_pm_per_MV_per_cm": 0.62}, "Zr": {"coordination": 6.7, "bond_A": 2.14, "bader_charge_e": 2.68, "mean_born_charge_e": 5.28, "shift_against_O_pm_per_MV_per_cm": 0.56}, "O": {"coordination": 3.5, "bond_A": 2.141, "bader_charge_e": -1.34, "mean_born_charge_e": -2.65}, "H": {"coordination": 2.9, "bond_A": 2.148, "bader_charge_e": -0.63, "mean_born_charge_e": -0.91, "shift_against_O_pm_per_MV_per_cm": -0.04}}, "largest_shear_stress_that_the_held_shape_leaves_GPa": 0.2, "vacancies'_and_guest_anions'_sites": [{"what": "H", "bonded_sites": ["Sc", "Zr", "Zr"], "nearest_dopant_A": 2.0}], "effective_polar_frequency_per_cm": 355, "ions'_part_of_the_permittivity_33": {"linear": 15.4, "between fields of ±1 MV/cm": 15.4}}}}, "changes": {"from": "ZrO2, stress-free", "the polar phase's mean static permittivity": {"r²SCAN+rVV10": -0.3, "r²SCAN": -0.3, "PBEsol": -0.4, "LDA": -0.3, "HSE06": -0.4, "methods_agree_on_the_sign": "yes"}, "the polar phase's e33, in C/m²": {"r²SCAN+rVV10": 0.1, "r²SCAN": 0.1, "PBEsol": 0.09, "LDA": 0.09, "HSE06": 0.1, "methods_agree_on_the_sign": "yes"}, "the polar phase's d33 with its plane clamped, in pm/V": {"r²SCAN+rVV10": 0.26, "r²SCAN": 0.25, "PBEsol": 0.23, "LDA": 0.23, "HSE06": 0.24, "methods_agree_on_the_sign": "yes"}, "the tetragonal phase's mean static permittivity": {"r²SCAN+rVV10": -1.5, "r²SCAN": -1.9, "PBEsol": -1.5, "LDA": -0.9, "HSE06": -1.4, "methods_agree_on_the_sign": "yes"}, "the monoclinic phase's mean static permittivity": {"r²SCAN+rVV10": -0.4, "r²SCAN": -0.3, "PBEsol": -0.3, "LDA": -0.3, "HSE06": -0.2, "methods_agree_on_the_sign": "too close to tell"}}, "r²SCAN+rVV10_structure_of_the_polar_phase": {"cell_A": [[10.53, 0.0, 0.0], [0.0, 10.117, 0.0], [0.0, 0.0, 10.168]], "fractional_positions": {"Sc": "0.9792 0.9827 0.9953", "Zr": "0.9845 0.9913 0.5010; 0.0157 0.7595 0.7515; 0.0147 0.7602 0.2495; 0.9848 0.4910 0.9989; 0.9843 0.4931 0.5012; 0.0142 0.2568 0.7497; 0.0137 0.2615 0.2553; 0.7670 0.9914 0.7512; 0.7678 0.9916 0.2481; 0.7350 0.7588 0.0014; 0.7344 0.7595 0.5003; 0.7652 0.4914 0.7505; 0.7657 0.4924 0.2494; 0.7361 0.2560 0.0003; 0.7342 0.2581 0.5001; 0.4842 0.9908 0.0003; 0.4841 0.9913 0.5002; 0.5158 0.7587 0.7502; 0.5153 0.7595 0.2509; 0.4864 0.4927 0.9996; 0.4847 0.4917 0.4996; 0.5160 0.2581 0.7496; 0.5163 0.2581 0.2502; 0.2641 0.9902 0.7520; 0.2635 0.9908 0.2504; 0.2329 0.7602 0.0010; 0.2344 0.7586 0.5001; 0.2650 0.4926 0.7491; 0.2655 0.4922 0.2484; 0.2400 0.2603 0.9966; 0.2353 0.2587 0.4998", "O": "0.8665 0.8544 0.8746; 0.8838 0.8556 0.6249; 0.8665 0.8570 0.3752; 0.8804 0.8511 0.1250; 0.9342 0.5890 0.8190; 0.8159 0.5903 0.5691; 0.9337 0.5901 0.3192; 0.8155 0.5873 0.0674; 0.8657 0.3552 0.8744; 0.8837 0.3562 0.6242; 0.8664 0.3558 0.3745; 0.8874 0.3544 0.1240; 0.9331 0.0903 0.8184; 0.8163 0.0900 0.5692; 0.9353 0.0903 0.3195; 0.8227 0.0923 0.0717; 0.6162 0.8943 0.8754; 0.6338 0.8945 0.6250; 0.6161 0.8942 0.3748; 0.6330 0.8953 0.1246; 0.6837 0.6600 0.8191; 0.5659 0.6606 0.5685; 0.6838 0.6603 0.3187; 0.5662 0.6606 0.0701; 0.6159 0.3936 0.8740; 0.6339 0.3941 0.6242; 0.6163 0.3943 0.3742; 0.6361 0.3927 0.1241; 0.6830 0.1593 0.8196; 0.5661 0.1601 0.5690; 0.6842 0.1599 0.3190; 0.5663 0.1589 0.0692; 0.3665 0.8553 0.8751; 0.3834 0.8561 0.6251; 0.3660 0.8559 0.3749; 0.3830 0.8565 0.1249; 0.4343 0.5896 0.8183; 0.3163 0.5900 0.5690; 0.4335 0.5899 0.3185; 0.3156 0.5889 0.0679; 0.3664 0.3565 0.8735; 0.3842 0.3557 0.6237; 0.3655 0.3564 0.3732; 0.3866 0.3564 0.1230; 0.4321 0.0910 0.8208; 0.3156 0.0903 0.5699; 0.4328 0.0903 0.3192; 0.3114 0.0902 0.0689; 0.1171 0.8925 0.8746; 0.1335 0.8944 0.6248; 0.1162 0.8943 0.3754; 0.1323 0.8943 0.1255; 0.1834 0.6590 0.8200; 0.0667 0.6604 0.5700; 0.1840 0.6600 0.3191; 0.0672 0.6570 0.0712; 0.1161 0.3925 0.8748; 0.1345 0.3939 0.6243; 0.1157 0.3956 0.3748; 0.1351 0.3840 0.1241; 0.1819 0.1588 0.8228; 0.0664 0.1608 0.5681; 0.1823 0.1610 0.3163", "H": "0.0675 0.1593 0.0725"}}, "run_times": ["one phase's search with PET-MAD, and its r²SCAN+rVV10 relaxations in our DFT code, 6 runs (96 atoms): 651 to 1,987 s each on 8 vCPUs (Intel Xeon).", "r²SCAN+rVV10 relaxations and responses to fields and strains, for 3 phases, in our DFT code (96 atoms): 2,667 s on 16 vCPUs (Intel Xeon).", "the phases relaxed again in r²SCAN, in our DFT code, with steps from PET-MAD (96 atoms): 335 s on 8 vCPUs (Intel Xeon).", "r²SCAN relaxations and responses to fields and strains, for 3 phases, in our DFT code (96 atoms): 3,589 s on 16 vCPUs (Intel Xeon).", "the phases relaxed again in PBEsol, in our DFT code, with steps from PET-MAD (96 atoms): 158 s on 8 vCPUs (Intel Xeon).", "PBEsol relaxations and responses to fields and strains, for 3 phases, in our DFT code (96 atoms): 852 s on 16 vCPUs (AMD EPYC).", "the phases relaxed again in LDA, in our DFT code, with steps from PET-MAD (96 atoms): 158 s on 8 vCPUs (Intel Xeon).", "LDA relaxations and responses to fields and strains, for 3 phases, in our DFT code (96 atoms): 2,511 s on 16 vCPUs (Intel Xeon).", "HSE06 relaxations and responses to fields and strains, for 3 phases, in our DFT code (96 atoms): 311 s on one H100."]}